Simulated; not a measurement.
{"formula": "C16H16N4", "space_group": "P-1", "property": "relaxed structure and formation energy", "method": {"name": "r²SCAN+rVV10", "program": "dft", "known_error": "On molecular and organic crystals with hydrogen in our tests, none with a Hubbard U, it put 14 formation energies 0.1 eV per atom below their measured enthalpies, and made volumes 5% too small, on average. Its competing phases and elements may have used any of our builds. Put on one zero, their energies agreed within 0.13 meV per atom in nine of ten, but about one magnetic run in fifty ended in another state."}, "notes": ["The hull is built from a list of measured and predicted phases of these elements, in the same method. Most of those were relaxed by a learned potential and then loosely by DFT, which in a few left the potential's cell as it was.", "The formation energy leaves out zero-point energy, which matters with so much hydrogen, and in our tests those of compounds rich in N–H bonds lay 0.06 to 0.19 eV per atom below their measured enthalpies.", "The cohesive energy is relative to free atoms, and not to free molecules.", "An organic compound can lie far above the hull and still keep, since its bonds change only over high barriers.", "The groups are judged by their atoms' distances, and leave out bonds to metals.", "A label such as C1 counts that element's sites, in the structure's order.", "The formation energy is relative to graphite, H₂ molecules and N₂ molecules.", "Our list of phases has no other structure of this formula, so none was compared.", "In a crystal of molecules, the gap in r²SCAN+rVV10 was typically 35 to 45% narrower than by G₀W₀ in our tests."], "structure": {"cell": {"a": 6.304, "b": 8.922, "c": 11.597, "alpha": 93.12, "beta": 89.19, "gamma": 93.72}, "sites": [["C", "2i", 0.0006, 0.1961, 0.1896], ["C", "2i", 0.0106, 0.6853, 0.6031], ["C", "2i", 0.0704, 0.2292, 0.4974], ["C", "2i", 0.0872, 0.5212, 0.1993], ["C", "2i", 0.0974, 0.5463, 0.86], ["C", "2i", 0.1304, 0.9288, 0.7624], ["C", "2i", 0.1362, 0.2778, 0.2915], ["C", "2i", 0.1413, 0.1269, 0.1028], ["C", "2i", 0.1438, 0.6996, 0.87], ["C", "2i", 0.1442, 0.6671, 0.2228], ["C", "2i", 0.2405, 0.4528, 0.9078], ["C", "2i", 0.2465, 0.4199, 0.2424], ["C", "2i", 0.2969, 0.1709, 0.3353], ["C", "2i", 0.3019, 0.2021, 0.466], ["C", "2i", 0.3465, 0.6874, 0.2897], ["C", "2i", 0.3822, 0.5265, 0.3259], ["H", "2i", 0.0011, 0.4362, 0.416], ["H", "2i", 0.0209, 0.8789, 0.4976], ["H", "2i", 0.0537, 0.2898, 0.5811], ["H", "2i", 0.0561, 0.7597, 0.1964], ["H", "2i", 0.1783, 0.7156, 0.6208], ["H", "2i", 0.2411, 0.0532, 0.3166], ["H", "2i", 0.3239, 0.8802, 0.9409], ["H", "2i", 0.3615, 0.11, 0.5116], ["H", "2i", 0.3453, 0.3829, 0.1687], ["H", "2i", 0.3248, 0.5152, 0.4147], ["H", "2i", 0.3338, 0.7666, 0.3646], ["H", "2i", 0.4045, 0.3028, 0.4882], ["H", "2i", 0.4071, 0.708, 0.9743], ["H", "2i", 0.4512, 0.187, 0.2923], ["H", "2i", 0.4782, 0.733, 0.2371], ["H", "2i", 0.4504, 0.4986, 0.6764], ["N", "2i", 0.2297, 0.0261, 0.7219], ["N", "2i", 0.2507, 0.0691, 0.0362], ["N", "2i", 0.3105, 0.767, 0.9261], ["N", "2i", 0.3612, 0.3762, 0.945]], "relaxed_in": "r²SCAN+rVV10", "before_relaxation": {"source": "a measured one from the Crystallography Open Database", "space_group": "P-1", "cell": {"a": 6.417, "b": 8.963, "c": 11.902, "alpha": 93.35, "beta": 90.89, "gamma": 92.88}, "sites": [["C", "2i", 0.0012, 0.1951, 0.1925], ["C", "2i", 0.0057, 0.6842, 0.6064], ["C", "2i", 0.0713, 0.2299, 0.4922], ["C", "2i", 0.088, 0.5168, 0.2011], ["C", "2i", 0.0948, 0.5491, 0.8581], ["C", "2i", 0.1284, 0.9302, 0.7629], ["C", "2i", 0.1355, 0.2749, 0.2927], ["C", "2i", 0.1394, 0.1249, 0.1079], ["C", "2i", 0.1424, 0.7002, 0.8668], ["C", "2i", 0.1461, 0.6614, 0.2234], ["C", "2i", 0.2361, 0.4534, 0.9085], ["C", "2i", 0.2448, 0.4143, 0.2447], ["C", "2i", 0.2932, 0.1672, 0.3384], ["C", "2i", 0.2928, 0.1961, 0.4659], ["C", "2i", 0.3478, 0.6792, 0.2886], ["C", "2i", 0.3813, 0.5201, 0.3256], ["H", "2i", 0.004, 0.428, 0.4102], ["H", "2i", 0.019, 0.874, 0.505], ["H", "2i", 0.053, 0.281, 0.565], ["H", "2i", 0.071, 0.742, 0.1989], ["H", "2i", 0.163, 0.709, 0.6245], ["H", "2i", 0.241, 0.062, 0.3178], ["H", "2i", 0.322, 0.869, 0.9362], ["H", "2i", 0.326, 0.108, 0.501], ["H", "2i", 0.328, 0.379, 0.1798], ["H", "2i", 0.328, 0.513, 0.402], ["H", "2i", 0.342, 0.747, 0.3531], ["H", "2i", 0.385, 0.291, 0.488], ["H", "2i", 0.395, 0.712, 0.9665], ["H", "2i", 0.432, 0.184, 0.3041], ["H", "2i", 0.458, 0.716, 0.2416], ["H", "2i", 0.47, 0.509, 0.6765], ["N", "2i", 0.2241, 0.0254, 0.7271], ["N", "2i", 0.2449, 0.0683, 0.0442], ["N", "2i", 0.3093, 0.766, 0.9216], ["N", "2i", 0.3518, 0.3775, 0.9473]]}}, "values": {"formation_energy_eV_per_atom": 0.039, "energy_above_hull_meV_per_atom": 236, "cohesive_energy_eV_per_atom": 4.96, "band_gap_eV": 2.62, "gap_is_direct": false, "least_direct_gap_eV": 2.75, "density_g_per_cm3": 1.35, "volume_Å3_per_atom": 9.03, "magnetic_order": "none", "covalent_groups_of_non_metals_per_formula_unit": {"C16H16N4": 1}, "dimensions_of_bonding": 0, "is_polar": false, "nearest_neighbours_Å": {"H–N": 1.01, "C–H": 1.09, "C–N": 1.15, "C–C": 1.34}, "neighbours": {"C1": "4 C (2 at 1.47, 1 at 1.54 and 1 at 1.58 Å)", "C2, C3, C13, C14, C15 and C16": "2 H at 1.09 to 1.10 Å (106 to 107° apart) and 2 C at 1.50 to 1.56 Å (C–C–C 103 to 106°)", "C4 and C5": "3 C at 1.34 to 1.50 Å", "C6, C8 and C11": "1 N at 1.15 to 1.16 Å and 1 C at 1.41 to 1.47 Å (N–C–C 178°)", "C7": "4 C at 1.54 to 1.58 Å", "C9": "1 N at 1.34 Å and 2 C at 1.38 and 1.54 Å", "C10": "1 H at 1.09 Å and 2 C at 1.34 and 1.50 Å (C–C–C 112°)", "C12": "1 H at 1.10 Å and 3 C (1 at 1.50, 1 at 1.54 and 1 at 1.55 Å)", "H1, H2, H3, H4, H5, H6, H8, H9, H10, H11, H12, H14, H15 and H16": "1 C at 1.09 to 1.10 Å", "H7": "1 N at 1.01 Å, facing 1 N at 2.04 Å (N–H···N 150°)", "H13": "1 N at 1.02 Å, facing 1 N at 1.96 Å (N–H···N 168°)", "N1, N2 and N4": "1 C at 1.15 to 1.16 Å", "N3": "2 H at 1.01 and 1.02 Å (115° apart) and 1 C at 1.34 Å"}, "lowest_mixture_of_other_formulas": [{"formula": "NH3", "space_group": "P2_13", "share_of_atoms": 0.444, "formation_energy_eV_per_atom": -0.365, "structure_is_from": "the Materials Project"}, {"formula": "C", "share_of_atoms": 0.417}, {"formula": "CH4", "space_group": "I-43m", "share_of_atoms": 0.139, "formation_energy_eV_per_atom": -0.258, "structure_is_from": "the Materials Project"}], "energy_above_that_mixture_meV_per_atom": 236}, "measured": ["Measured at 193 K: a = 6.417 Å, b = 8.963 Å, c = 11.902 Å, α = 93.35°, β = 90.89° and γ = 92.88° (Nesterov and Viltchinskaia, Acta Crystallographica C, 2000; COD 2011078). The relaxed volume is 4.8% smaller. In the measured cell, the relaxed fractional coordinates put every atom but H within 0.11 Å of its measured place, and every H within 0.26 Å. A measured place of H is often rough, above all where it was found with X-rays, which hardly see H and put it too near the atom that it is bonded to."], "notes_on_the_results": {"notes": ["DFT reaches this structure both by itself and after a learned potential has taken the relaxation's first steps. No distortion of lower symmetry was looked for, except any that an order of spins or orbitals brings, so the crystal may be unstable against one.", "The strongest bonds, judged by their lengths, form separate C₁₆H₁₆N₄ groups, and the shortest contact between those is H–N at 1.96 Å. Between atoms other than H it is N–N at 2.96 Å.", "No moments survive from a start with parallel spins.", "The band gap is indirect, from the zone-boundary point k = (0.5, −0.5, 0) to the zone-boundary point k = (0, 0.5, −0.5). The least direct gap lies at a point near k = (−0.38, 0.34, 0.02). Here k is in the reciprocal axes of the conventional cell."]}, "run_times": {"relaxation_and_ground_state": ["The learned potential PET-MAD, first guess at the structure, which DFT may not use (72 atoms): 35 s on 4 vCPUs (Intel Xeon).", "r²SCAN+rVV10 single point, 2 runs (72 atoms, spin-polarised): 18 s (12 k-points) and 21 s (18 k-points) on 16 vCPUs (Intel Xeon).", "r²SCAN+rVV10 relaxation, 5 runs (72 atoms): from 5 s (18 k-points, 2 steps) to 58 s (72 k-points, 2 steps) on 16 vCPUs, summing to 2.3 min.", "r²SCAN+rVV10 single point with band energies, 3 runs (72 atoms, 18 k-points): from 22 s (bands at 30 k-points) to 72 s (bands at 87 k-points) on 16 vCPUs, summing to 2.0 min.", "Together these used 82 vCPU-minutes."]}}